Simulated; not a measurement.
{"formula": "BiRuSe", "space_group": "P2_1/c", "property": "point defect", "of": {"defect": "Br on Se's site"}, "method": {"name": "r²SCAN supercell at one k-point, searched from several starting structures in PBEsol, corrected for its size, and set against HSE06's band edges", "program": "VASP 6.6.1, with our DFT code for the band edges and the permittivity, and pydefect 0.10.1 for the correction"}, "notes": ["Charges from +1 to −1 were calculated, in a supercell of 48 atoms whose images lie 9.7 Å apart. There, at one mean-value k-point, away from Γ, VASP relaxed ten defect structures with PBEsol, and then, with r²SCAN, the best at each charge that the defect held. A relaxation stops, often at its first step in the second functional, once it is predicted to gain under 4 meV more in the first or 8 meV in the second, and that gain is counted. One that runs out of steps may have up to 50 meV left. The size correction (after Kumagai and Oba) uses a static permittivity of 35 to 39 by axis.", "Br₂ is taken as no richer than at 1000 K and 1 bar, and all else is at 0 K.", "Only the nearest neighbours are listed, so longer bonds may be left out.", "The remaining notes are on the crystal's structure and ground state.", "Without spin–orbit coupling, the gap in r²SCAN of a compound of Pb, Bi or Po can be far wider than the real one, as it is in PbTe and Bi₂Te₃."], "caution": "Some of these results are doubtful; see the notes after them.", "structure": {"cell": {"a": 6.55, "b": 6.444, "c": 6.568, "beta": 113.34}, "sites": [["Bi", "4e", 0.145, 0.1375, 0.3749], ["Ru", "4e", 0.2966, 0.5123, 0.3024], ["Se", "4e", 0.3524, 0.6356, 0.6761]], "relaxed_in": "r²SCAN", "starting_structure": "a calculated one, made by putting other elements into a structure from the Materials Project or the Crystallography Open Database and relaxing it with the learned potential PET-OMat"}, "values": {"host_band_gap_eV": 0.94, "stable_charges": [1, 0], "further_charges_may_be_stable": true, "transition_levels": [{"charges": "+1/0", "above_valence_band_eV": 0.94, "below_conduction_band_eV": 0.01, "kind": "shallow donor"}], "formation_energy_with_fermi_level_at_valence_band_top_eV": {"+1": 0.87, "0": 1.81}, "formation_energy_with_fermi_level_in_mid_gap_eV": 1.34, "growth_for_these_energies": {"favours_the_defect": "most", "chemical_potentials_from_elements_at_0_K_eV": {"Br": -1.1, "Se": -0.84}, "in_equilibrium_with": ["elemental Ru", "solid BiBr₃ from the Materials Project", "solid RuBi₄Br₂ from the Materials Project"]}}, "ground_state": {"method": "r²SCAN", "program": "our DFT code", "energy_above_hull_meV_per_atom": 0, "magnetic_order": "none"}, "notes_on_the_results": {"notes": ["Aligned by the mean electrostatic potential, HSE06's valence-band top lies 0.33 eV below r²SCAN's, and its conduction-band bottom 0.13 eV above r²SCAN's, whose gap is 0.49 eV with the supercell's settings. These values leave out spin–orbit coupling, which narrows the ground state's gap by 0.05 eV. Unless it is said below, a deep level stays put while those edges move, so its depth changes by that edge's shift.", "The level (+1/0) is shallow: no deeper state of its electron was found by a search that began in PBEsol, and a hydrogen-like model with a calculated band mass of 0.59 free-electron masses binds it by under 0.01 eV.", "At a charge of +1, it has 3 Ru at 2.47 to 2.54 Å and 1 Bi at 2.98 Å, where Se had 3 Ru at 2.44 to 2.49 Å and 1 Bi at 2.84 Å.", "This method can miss carriers that trap themselves on low-spin Co in its oxides, so it may miss one on Ru here, and a shallow level may in truth be deep. At a charge of −1 the extra electrons spread widely from each of the search's usual starting structures that settled in PBEsol, whose conduction band lies too low. So four distorted starting structures were relaxed again at a k-point where that band lies 0.40 eV higher. None gave a settled structure with those electrons localised in the gap. A DX centre isn't ruled out."], "on_the_method": {"known_error": "Twenty donors' levels were 0.15 eV from measured ones on average, but the seven deeper than 0.1 eV were 0.4 off and the worst 1.4; formation energies were 0.5 eV off for Schottky and Frenkel pairs, nearly all in halides, and a like calculation of neutral oxygen vacancies was 0.8 eV off."}}, "run_times": {"this_property": ["Our DFT code, r²SCAN single point (12 atoms, 40 k-points): 11 s on 4 vCPUs (AMD EPYC).", "Our DFT code, HSE06 single point with band energies (12 atoms, 64 k-points, bands at 6 k-points): 3.3 min on 16 vCPUs (AMD EPYC).", "Our DFT code, HSE06 single point (12 atoms, 64 k-points): 2.4 min on 16 vCPUs (AMD EPYC).", "Our DFT code, r²SCAN single point with band energies (12 atoms, 80 k-points, bands at 4 k-points): 16 s on 4 vCPUs (AMD EPYC).", "Our DFT code, r²SCAN DFPT Γ-point phonons, permittivity and Born charges with their ground state (12 atoms, 150 k-points, further k-points of its own for the field's response): 4.4 min on 16 vCPUs (AMD EPYC).", "pydefect, finite-size charge corrections, 9 runs: 2 s each on 4 vCPUs (AMD EPYC), summing to 18 s.", "Its runs, timed or not, include those on the perfect crystal, and any on an element, but not those behind its hull of competing phases."]}}